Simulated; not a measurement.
{"property": "XPS core-level shifts at a defect", "host": "silicon", "formula": "Si", "space_group": "Fd-3m", "defect": "Sn on a site of Si next to an interstitial N", "symbol": "Sn_Si–N_i(-1)", "charge": -1, "series": ["Core-level shifts of N in silicon", "Core-level shifts of Sn in silicon", "Core-level shifts of the host's atoms around a guest on a site of Si next to an interstitial N in silicon"], "method": "Every value is calculated by DFT, and not measured, in the plane-wave PAW program VASP 6.6.1. The cell has 216 sites, on a lattice from r²SCAN in our DFT code, with one mean-value k-point, a cutoff of 410 eV and the PAW files N, Si_GW and Sn_d. The start is the lowest state of this charge in an earlier search of many sites, shapes and spins, in r²SCAN and HSE06. Its relaxation is in the meta-GGA r²SCAN, as a closed shell. That state's bonds, charges and core levels are used to choose at most three atoms, within 5.5 Å of the defect. On that structure, r²SCAN, the screened hybrid HSE06 and the GGA PBEsol give each one's binding energy as the difference of two total energies (ΔSCF), without and with a whole core hole. Its electron leaves the cell, the valence electrons relax, and the atoms and the other core electrons are held. The hole has no spin, and there is no spin–orbit coupling. Such an energy holds a constant of the PAW file, so only its shift is given, from a reference in the same supercell. Our own code aligns each cell with the perfect one by its far atoms' core levels, and takes out the potential of a charged defect's images, as Kumagai and Oba's point charges (Phys. Rev. B 89, 195205) in the crystal's calculated static permittivity. The warm-ups start from neutral atoms' density, which in a charged cell draws a harmless warning from VASP's mixer (BRMIX).", "definitions": "A positive shift is to a higher binding energy. It's that between two peaks of one sample, with one Fermi level, in the limit of few defects. A defect that moves the Fermi level also moves all the peaks together, which isn't counted. A charged defect's own potential is counted, with no screening by free carriers or by a nearby defect of the other sign. The initial-state part is from the Kohn–Sham core level in the ground state, and the screening part is the rest, which is negative where the electrons screen the hole better than at the reference. The final state is the one that an SCF with a closed shell reached, and there are no satellites, widths or intensities. Few atoms lie beside a dilute defect, so a shift doesn't show that its peak could be seen. A small v is a vacancy.", "lab_check": "This method missed its lab check, whose mark was a mean miss of 25%. On 36 shifts of a host's atom with one or two known bonds changed, r²SCAN's mean miss was 0.63 eV, or 56% of the measured shifts' mean size (59% in HSE06 and 52% in PBEsol). Of the 34 that were measured at 0.3 eV or more, it gave 33 the right sign and 1 almost no shift, but it gave the smaller shift of Si–H in silicon the wrong sign. All are lines of O, C, Si, Ge or As, so no metal's line was checked, and none was measured at a lone defect in a bulk crystal. They are of the same bond at a surface, at an interface or in a film, where its strain, screening and charge differ. Our shift was too large in 13 of the 14 where our defect was charged (mostly O–H), and too small in 15 of the 22 where it was neutral. On 6 shifts between two forms of a guest, mostly in heavily doped or implanted samples, r²SCAN's mean miss was 2.55 eV (89%), with every sign right. Most of that miss is from two shifts in SiO₂ between forms of opposite charge, which it made about 2.5 times too large.", "known_error": "In our tests in r²SCAN, a cell about twice as large moved 35 shifts at 16 charged defects by a mean 0.02 eV (1.5% of their mean size) and at most 0.08, and 12 shifts at 6 neutral ones by a mean 0.04 eV (6%) and at most 0.15, at a deep defect in silicon. A cutoff of 600 eV with harder PAW files for the light elements moved 20 shifts by a mean 0.01 eV (0.7%). Like atoms' core levels in the perfect cells differ by up to 0.04 eV, and mostly by under 0.01, so a shift of under 0.1 eV means little. Searching 61 defects again, with three times the random moves, found a lower state at 7 of their 183 stable charges (4%).", "notes": ["With one k-point, atoms that should be alike beside a deep defect in silicon can differ in their places and shifts, and the most shifted of them is the one given. ", "In our tests on a few gas molecules, the frozen core of this PAW file for Si made Si 2p shifts about 10% larger than all-electron ΔSCF's in PySCF with bonds to F or Cl, and about 20% with bonds to O."], "lines": [{"line": "N 1s", "atom": "N1", "which": "the defect's own N", "neighbours_in_r²SCAN": "3 Si at 1.74 to 1.76 Å", "against": "the line of N_Si(-1) in the same crystal", "shift_eV": {"r²SCAN": -0.36, "HSE06": -0.42, "PBEsol": -0.31}, "agreement_between_methods": "The three methods agree on the sign. They span 0.11 eV, or 30% of their mean size.", "parts_in_r²SCAN_eV": {"initial_state": -0.68, "screening": 0.32}, "alignment_and_images_included_in_r²SCAN_eV": 0.09, "reference_sites_in_r²SCAN": [{"neighbours": "3 Si at 1.83 Å"}]}, {"line": "Sn 3d", "atom": "Sn2", "which": "the defect's own Sn", "neighbours_in_r²SCAN": "4 Si at 2.55 to 2.61 Å", "against": "the line of Sn_Si(0) in the same crystal", "shift_eV": {"r²SCAN": -0.1, "HSE06": -0.08, "PBEsol": -0.1}, "agreement_between_methods": "The three methods agree that it's within 0.1 eV of zero. They span 0.02 eV.", "parts_in_r²SCAN_eV": {"initial_state": -0.1, "screening": 0.0}, "alignment_and_images_included_in_r²SCAN_eV": -0.18, "reference_sites_in_r²SCAN": [{"neighbours": "4 Si at 2.53 Å"}]}, {"line": "Si 2p", "atom": "Si3", "which": "the Si whose bonds the defect changes most, or one of several such, which is on or near a site of its own, 1.7 Å from the nearest part of the defect", "neighbours_in_r²SCAN": "1 N at 1.74 Å, 2 Si at 2.33 Å and 1 Sn at 2.61 Å", "against": "the line of Si in the perfect crystal", "shift_eV": {"r²SCAN": 0.28, "HSE06": 0.27, "PBEsol": 0.23}, "agreement_between_methods": "The three methods agree on the sign. They span 0.05 eV, or 19% of their mean size.", "parts_in_r²SCAN_eV": {"initial_state": 0.22, "screening": 0.06}, "alignment_and_images_included_in_r²SCAN_eV": -0.15, "reference_sites_in_r²SCAN": [{"neighbours": "4 Si at 2.36 Å"}]}], "structure_in_r²SCAN": {"shape": "One N lies between the sites, with 3 Si at 1.74 to 1.76 Å. One Sn lies 0.30 Å from a 4-fold site of Si, with 4 Si at 2.55 to 2.61 Å. Those two atoms are 3.84 Å apart. Of the host's other atoms, these have drawn apart: Si–Si from 2.36 to 3.10 Å.", "largest_force_eV_per_Å": 0.02, "triplet_above_the_closed_shell_at_this_structure_and_k_point_eV": 0.45, "nearest_and_most_shifted_atoms": {"columns": "atom, x, y and z (Å from the defect's middle), and initial-state shift (eV; N 1s, Si 2p and Sn 3d) from its own site in the perfect crystal, or for one of the defect's own atoms from its reference", "rows": ["N1 -1.308 1.308 -0.513 -0.68", "Sn2 1.308 -1.308 0.513 -0.10", "Si3 -0.146 0.148 -1.086 +0.22", "Si4 -1.623 1.649 1.182 -0.41", "Si5 -2.458 2.457 -1.185 +0.10", "Si6 2.958 -0.050 1.995 -0.29", "Si7 0.050 -2.957 1.997 -0.29", "Si8 2.863 -2.859 -0.880 -0.13", "Si9 -1.163 4.000 -2.328 -0.39", "Si10 -3.995 1.168 -2.337 -0.39", "Si11 -2.607 -0.228 2.095 -0.54", "Si12 0.254 2.609 2.099 -0.55", "Si13 -1.266 -1.516 -2.276 -0.32", "Si14 1.522 1.270 -2.270 -0.31", "Si15 -3.617 3.616 0.549 -0.08", "Si16 0.196 2.621 -3.650 -0.26", "Si17 -1.154 3.970 3.364 -0.35", "Si18 -3.975 1.156 3.371 -0.36", "Si19 -5.170 5.159 -0.750 -0.39"]}, "references": {"N_Si(-1)": "One N lies 0.76 Å from a 4-fold site of Si, with 3 Si at 1.83 Å.", "Sn_Si(0)": "One Sn lies on a 4-fold site of Si, with 4 Si at 2.53 Å."}, "primitive_cell_Å": ["0.0000 2.7221 -2.7221", "-2.7221 -2.7221 0.0000", "0.0000 2.7221 2.7221"], "supercell_matrix": [[-3, -6, -3], [-3, 0, 3], [-3, 0, -3]], "nearest_image_Å": 16.3}, "run_times": ["r²SCAN relaxation in VASP, with core levels and a triplet's single point, 3 runs (216 to 217 atoms): 789 to 5,490 s each on 16 vCPUs (AMD EPYC, Intel Xeon).", "r²SCAN relaxation of the perfect cell in VASP, with core levels and Bader charges (216 atoms): 645 s on 16 vCPUs (AMD EPYC).", "r²SCAN single point in VASP, and its Bader charges in critic2 (216 atoms): 600 s on 16 vCPUs (AMD EPYC).", "r²SCAN single points without a core hole and with each, in VASP, from a semilocal warm-up, 4 runs (216 to 217 atoms): 972 to 2,222 s each on 16 vCPUs (AMD EPYC).", "HSE06 single point without a core hole, in VASP, from a semilocal warm-up, 4 runs (216 to 217 atoms): 1,399 to 2,259 s each on 16 vCPUs (AMD EPYC, Intel Xeon).", "HSE06 single point with a core hole, in VASP, from a semilocal warm-up, 6 runs (216 to 217 atoms): 1,416 to 2,322 s each on 16 vCPUs (AMD EPYC, Intel Xeon).", "PBEsol single points without a core hole and with each, in VASP, from a semilocal warm-up, 4 runs (216 to 217 atoms): 415 to 832 s each on 16 vCPUs (AMD EPYC).", "PBEsol single point without a core hole, in VASP, from a semilocal warm-up (216 atoms): 205 s on 16 vCPUs (AMD EPYC)."]}